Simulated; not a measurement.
{"material": "amorphous In₁₇Se₈₃", "nominal_atomic_percent": {"In": 17.0, "Se": 83.0}, "how_its_cells_were_made": "A learned potential (a NEP) cooled 6 melts of about 100 atoms (starting temperature 1200 K) at 0.7 to 2.1 K/ps, under 0.3 GPa, and another, PET-MAD, annealed them. VASP, in r²SCAN+rVV10 without spin, then relaxed each glass's atoms and volume at 0 K. The melts were cooled under a load, which was chosen to bring six trial glasses near their measured densities. So fast a quench leaves more disorder than a real glass has, and the composition may really crystallise or unmix.", "cell": "Number 4 of 6. One cell's values scatter about the glass's.", "atoms_in_the_cell": {"In": 16, "Se": 81}, "structure": {"method": "A learned potential's quench, last relaxed in r²SCAN+rVV10 by our DFT code.", "cubic_cell_side_angstrom": 14.239, "positions_angstrom": {"In": [[1.6, 9.06, 13.44], [11.58, 13.78, 3.43], [5.46, 13.46, 8.01], [11.42, 6.3, 11.87], [8.31, 1.12, 9.33], [10.89, 9.11, 9.23], [4.41, 7.45, 11.49], [9.96, 2.75, 0.6], [8.06, 8.28, 11.53], [8.93, 10.77, 2.97], [5.23, 10.65, 12.67], [6.9, 4.48, 10.14], [8.61, 13.6, 6.18], [11.72, 8.33, 0.78], [8.15, 11.86, 9.44], [8.46, 1.47, 3.38]], "Se": [[12.87, 3.88, 7.88], [9.66, 6.83, 9.97], [4.18, 8.62, 13.95], [6.12, 3.6, 1.09], [12.51, 9.65, 5.89], [12.32, 7.31, 6.53], [1.38, 9.63, 7.2], [12.56, 10.75, 7.93], [6.77, 1.26, 7.08], [12.58, 11.82, 1.79], [12.84, 4.19, 11.33], [14.03, 0.23, 8.09], [2.06, 8.54, 10.71], [0.7, 12.27, 4.89], [10.23, 6.42, 14.13], [1.73, 2.21, 9.2], [6.98, 11.49, 7.15], [12.21, 13.35, 12.87], [3.58, 5.72, 9.36], [12.17, 1.66, 8.09], [9.62, 8.68, 6.73], [0.57, 5.4, 10.94], [3.65, 12.7, 12.59], [9.66, 10.57, 11.01], [9.8, 4.69, 6.45], [8.08, 2.53, 13.02], [7.49, 11.25, 13.73], [4.84, 3.23, 4.33], [10.61, 6.91, 3.71], [13.02, 12.3, 10.9], [3.05, 8.87, 3.5], [13.23, 7.13, 8.57], [2.39, 2.09, 0.23], [1.71, 11.93, 13.64], [12.73, 7.72, 3.09], [13.12, 9.75, 13.25], [10.22, 11.92, 4.85], [3.03, 1.8, 3.8], [0.72, 6.76, 0.18], [7.73, 5.67, 5.93], [5.21, 2.38, 10.47], [2.75, 2.54, 7.14], [5.94, 9.42, 10.4], [10.59, 10.8, 0.95], [7.64, 7.67, 7.28], [3.55, 0.76, 1.78], [12.85, 8.46, 11.27], [6.51, 5.99, 12.19], [1.73, 11.98, 1.89], [8.14, 8.98, 14.04], [10.31, 1.37, 5.14], [6.87, 12.51, 2.2], [0.47, 13.78, 10.29], [10.74, 4.58, 4.23], [6.1, 9.73, 4.49], [2.3, 8.09, 5.61], [7.68, 8.55, 3.24], [1.82, 5.32, 12.97], [10.0, 13.54, 8.5], [2.93, 13.04, 7.65], [8.15, 3.91, 2.42], [0.23, 1.19, 0.29], [2.96, 12.58, 5.3], [2.62, 10.32, 9.06], [3.23, 3.53, 10.67], [11.36, 1.14, 12.12], [1.15, 9.73, 2.31], [9.03, 0.59, 12.08], [9.16, 3.54, 9.49], [5.43, 5.26, 8.08], [1.77, 4.57, 6.44], [6.63, 14.02, 4.14], [9.79, 0.23, 1.46], [13.92, 0.16, 4.63], [6.37, 13.53, 10.49], [13.36, 2.26, 2.08], [5.06, 11.06, 2.82], [12.11, 4.04, 1.09], [4.23, 5.36, 3.75], [13.86, 4.06, 5.71], [5.09, 5.59, 1.44]]}}, "density": {"method": "The volume that VASP's r²SCAN+rVV10 gave after the learned potential's quench.", "known_error": "It was about 4% under the measured density in 32 chalcogenide glasses and films.", "g_per_cm3": 4.74}, "thermal_conductivity": {"method": "Calculated by the harmonic theory of Allen and Feldman, in r²SCAN+rVV10 without spin, by our plane-wave PAW DFT code. That relaxed the cell's atoms again at its volume, to 0.003 eV/Å, and found its force constants by perturbation theory, at 300 eV and Γ. They were interpolated to 4×4×4 wavevectors. The long-ranged forces of the Born charges are left out in this cell, where the filled and empty levels at that k-point, which may be a defect's, lie within 0.5 eV, and the levels there are smeared by 0.05 eV. A mode's diffusivity sums its couplings to the others by the heat flux, and we gave that sum's delta function a Gaussian's standard deviation of 0.37 meV, which is four spacings of the lower half of the modes. The modes have Bose–Einstein statistics, and the structure is frozen at every temperature. Anharmonicity, the long free paths of sound waves, any electrons' heat and a film's interfaces are left out.", "known_error": "It usually reads low, and it failed its check on changes. For about 35 chalcogenide glasses and films at room temperature, it gave a median of about 0.75 of the measured value, and 0.6 to 1.15 for eight in ten. Most bulk selenides read about 0.7, as did Ge₂Sb₂Te₅, the best-measured film, while one laboratory's films and two Te-rich glasses mostly read high. It followed the changes among bulk Ge–Ga–Se glasses, but among like tellurides it did worse than assuming none. Other temperatures are unchecked, and many such glasses soften or crystallise below 600 K.", "at_300_k_w_per_m_k": 0.139, "along_x_y_and_z_at_300_k_w_per_m_k": [0.158, 0.115, 0.143], "by_temperature_w_per_m_k": {"100 K": 0.128, "150 K": 0.134, "200 K": 0.137, "250 K": 0.138, "300 K": 0.139, "400 K": 0.139, "500 K": 0.14, "600 K": 0.14}}, "notes_on_the_results": {"remarks": ["1 of the 6 melts showed Bragg peaks at first, and ended amorphous only when cooled again, faster."]}, "run_times": ["r²SCAN+rVV10 relaxation, perturbation theory and Allen–Feldman sums in our DFT code (97 atoms): 1,187 s on 16 vCPUs (AMD EPYC)."]}